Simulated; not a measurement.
{"formula": "Bi2Pt2O7", "space_group": "Fd-3m", "property": "refractive index and optical absorption", "method": {"name": "r²SCAN by independent particles, moved to HSE06's gap, without excitons, local fields, phonons or spin–orbit coupling", "program": "dft", "known_error": "In our tests on 54 crystals with direct gaps over 1.2 eV, it missed the refractive index measured below the gap by 3% on average, while Abbe numbers were about a quarter too high, and absorption near the edge was often only half the measured."}, "notes": ["If p, d or f levels of Bi and Pt form a band edge, spin–orbit coupling mixes them, which can brighten a weak or forbidden transition, though not one that parity forbids.", "The onsets share the error of HSE06's gap. We have no test on such crystals, and in our tests on nine compounds of Pd, Pt or Ir without moments, none an oxide, fluoride or chloride, HSE06 missed the measured gap by 0.3 eV on average, either way.", "The remaining notes are on the crystal's structure and ground state.", "The ground state's two gaps alone don't show whether spin–orbit coupling has inverted the bands.", "With spin–orbit coupling a gap in r²SCAN is usually too narrow, unless the bands are inverted, so it needn't be nearer the real one than the gap without."], "caution": "Some of these results are doubtful; see the notes after them.", "values": {"refractive_index_at_long_wavelengths": 2.72, "electronic_permittivity": 7.38, "refractive_index_at_589_nm": 2.93, "abbe_number": null, "onset_of_direct_absorption_at_1_per_μm_eV": 2.48, "onset_above_band_gap_eV": 0.39, "onset_of_direct_absorption_at_10_per_μm_eV": 2.94, "direct_absorption_at_589_nm_per_μm": 0, "efficiency_of_an_ideal_solar_cell_0.5_μm_thick_by_direct_absorption_percent": 11.6}, "structure": {"origin_choice": 2, "cell": {"a": 10.423}, "sites": [["Bi", "16c", 0, 0, 0], ["Pt", "16d", 0.5, 0.5, 0.5], ["O", "8a", 0.125, 0.125, 0.125], ["O", "48f", 0.4183, 0.125, 0.125]], "relaxed_in": "r²SCAN", "starting_structure": "a calculated one from the Materials Project"}, "ground_state": {"method": "r²SCAN", "program": "dft", "energy_above_hull_meV_per_atom": 11, "magnetic_order": "none"}, "notes_on_the_results": {"notes": ["Every transition is moved up by 1.08 eV, which makes the least direct gap 2.25 eV, as in HSE06. The band gap in HSE06 is 2.09 eV, and without phonons nothing is absorbed between the two.", "The transition across r²SCAN's least direct gap, at Γ, is forbidden or nearly so: its Kane energy 2|p|²/m is under 0.01 eV. The first transition at that point whose mean Kane energy is 1 eV or more lies 2.53 eV higher.", "Up to 9 eV, the mean ε₂, smoothed, has a peak of 12 at 5.7 eV.", "The index rises by 0.2697 from 656 to 486 nm, for an Abbe number of 7.2, which doesn't count, since the crystal absorbs at or near those wavelengths.", "Sunlight (AM1.5G) offers 12.6 mA/cm² above the band gap of 2.09 eV, of which a film 500 nm thick on a mirror, with no reflection at its front, absorbs 7.1 by direct transitions. With only the radiative loss of a perfect absorber with that gap, a film's efficiency would be 11.6%.", "Spin–orbit coupling, which is left out, narrows the least direct gap by 0.33 eV, and may move the onsets by as much. The absorption at 589 nm could then be much stronger. A solar cell's efficiency could be far from this one.", "The remaining notes are on the crystal's structure and ground state.", "In our tests on compounds of Rh, Ir, Pd, Pt or Au with oxygen or a halogen, so narrow a gap in r²SCAN was typically 45 to 65% narrower than HSE06's, which may itself be too wide."]}, "run_times": {"this_property": ["HSE06 single point (22 atoms, 4×4×4 k-mesh): 39 s on 16 vCPUs (Intel Xeon).", "r²SCAN single point with independent-particle optics, 2 runs (22 atoms, 4×4×4 k-mesh): 13 s (1 k-point for the optics, 48 empty bands) and 2.6 min (83 empty bands) on 4 vCPUs (AMD EPYC).", "Together these used 22 vCPU-minutes."]}}